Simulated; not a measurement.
{"formula": "SrSm2Al2O7", "space_group": "I4/mmm", "property": "lattice thermal conductivity", "of": {"temperature_K": 600}, "method": {"name": "the phonons' Boltzmann equation with three-phonon, four-phonon and isotope scattering, and wave-like tunnelling between branches, on forces from r²SCAN", "program": "Our DFT code, phono3py 4.13 and FourPhonon 1.3, with our own scripts for the force constants", "known_error": "In our test of r²SCAN near 300 K on 7 crystals with such strongly damped phonons, it was typically a factor of 1.4 from the measured value, and mostly too low."}, "notes": ["The crystal is taken as perfectly ordered, and any mixing of its elements on one kind of site, as in a solid solution, would usually lower the conductivity, and greatly if their masses differ widely.", "The conductivity is a mean over directions, for the perfect lattice as it is at 0 K, whether or not that survives to this temperature.", "The force constants were fitted to the forces in 76 randomly displaced supercells, with Born charges found by perturbation theory in our DFT code with r²SCAN.", "The strongest bonds set the cubic forces' share, which says little of a loosely held atom.", "The carriers' medians are weighted by the heat that each mode carries, and that of the free path needn't be the product of the other two. These medians follow whichever modes still carry the heat, so more scattering can raise them.", "Branches are counted from the lowest at each wavevector.", "The phonons' mesh has 726 wavevectors, and a listed mode's share of the heat is that of all its equivalent wavevectors together. The modes nearest Γ also stand for the longer waves that the mesh misses, so their shares, and those of the lowest frequencies, depend on the mesh. The four-phonon rates are sampled at random, so the lifetime and share of a mode that is scattered mostly that way can be far off.", "Tunnelling between branches is in the conductivity, and is left out of the shares of the heat and of the medians.", "The 4f levels of Sm, which scatter phonons and hold heat in a real crystal, are left out.", "An element's sites are numbered in the order in which the structure lists them.", "Wavevectors q are in the reciprocal axes of the conventional cell.", "Our tests of these vibrations against measurement had no crystal with a partly filled 4f shell in the core.", "The remaining notes are on the crystal's structure and ground state.", "Sm is calculated as trivalent, with its 4f electrons held in the core, so their moment and levels are left out. Its PAW file is pslibrary's, regenerated with an added f projector that was set by agreement with VASP.", "Sm's empty 4f level may really lie below the conduction band, and narrow the gap.", "The gap in r²SCAN is usually too narrow, unless a real 4f level lies inside it."], "caution": "Some of these results are doubtful; see the notes after them.", "values": {"conductivity_W_per_m_K": 4.0, "conductivity_by_axis_W_per_m_K": {"a": 4.3, "b": 4.3, "c": 3.2}, "isotopically_pure_conductivity_W_per_m_K": 4.0, "conductivity_in_100_nm_grains_W_per_m_K": 3.4, "conductivity_by_axis_within_one_100_nm_grain_W_per_m_K": {"a": 3.8, "b": 3.8, "c": 2.7}, "frequency_below_which_heat_is_carried_in_100_nm_grains_cm-1": {"50%": 152, "90%": 531}, "percent_of_heat_by_the_lowest_three_branches_in_100_nm_grains": 41, "lattice_thermal_diffusivity_mm2_per_s": 1.2, "isochoric_heat_capacity_MJ_per_m3_K": 3.35, "heat_carriers": {"median_free_path_nm": 3.5, "median_speed_km_per_s": 3.5, "median_lifetime_ps": 1.4, "percent_of_heat_capacity_that_carries_half_the_heat": 2.0}, "frequency_below_which_heat_is_carried_cm-1": {"50%": 96, "90%": 500}, "percent_of_heat_by_frequency_cm-1": {"0 to 100": 51, "100 to 200": 10, "200 to 300": 7, "300 to 400": 10, "400 to 500": 12, "500 to 600": 5, "600 to 700": 4, "over 700": 1}, "percent_of_heat_by_branch": {"1": 17, "2": 18, "3": 15, "4": 2, "5": 3, "6": 1, "7 to 36": 44}, "modes_that_carry_the_most_heat": [{"branch": 3, "at": "q = (1/11, 0, 0)", "equivalent_wavevectors": 4, "frequency_cm-1": 55, "speed_km_per_s": 6.4, "lifetime_ps": 11, "percent_of_heat": 5.1}, {"branch": 3, "at": "q = (1/11, 0, 1/3)", "equivalent_wavevectors": 8, "frequency_cm-1": 70, "speed_km_per_s": 6.5, "lifetime_ps": 5.8, "percent_of_heat": 4.5}, {"branch": 1, "at": "q = (1/11, 0, 0)", "equivalent_wavevectors": 4, "frequency_cm-1": 36, "speed_km_per_s": 4.3, "lifetime_ps": 19, "percent_of_heat": 4.1}, {"branch": 2, "at": "q = (1/11, 0, 1/3)", "equivalent_wavevectors": 8, "frequency_cm-1": 43, "speed_km_per_s": 4.1, "lifetime_ps": 11, "percent_of_heat": 3.4}, {"branch": 2, "at": "q = (1/11, 0, 0)", "equivalent_wavevectors": 4, "frequency_cm-1": 37, "speed_km_per_s": 4.2, "lifetime_ps": 12, "percent_of_heat": 2.4}, {"branch": 1, "at": "q = (1/11, 0, 1/3)", "equivalent_wavevectors": 8, "frequency_cm-1": 34, "speed_km_per_s": 3.5, "lifetime_ps": 10, "percent_of_heat": 2.2}, {"branch": 3, "at": "q = (0, 0, 1/3)", "equivalent_wavevectors": 2, "frequency_cm-1": 36, "speed_km_per_s": 6.4, "lifetime_ps": 15, "percent_of_heat": 2.1}, {"branch": 1, "at": "q = (0, 0, 1/3)", "equivalent_wavevectors": 2, "frequency_cm-1": 24, "speed_km_per_s": 4.2, "lifetime_ps": 33, "percent_of_heat": 2.0}], "heat_capacity_weighted_anharmonic_linewidth_percent_of_frequency": 6.1, "cubic_forces_at_classical_thermal_displacements_percent_of_harmonic": 16, "four_phonon_percent_of_heat_carrying_phonons_scattering": 21, "tunnelling_percent_of_conductivity": 23}, "structure": {"cell": {"a": 3.71, "c": 19.926}, "sites": [["Sr", "2a", 0, 0, 0], ["Sm", "4e", 0, 0, 0.1811], ["Al", "4e", 0, 0, 0.4065], ["O", "2b", 0, 0, 0.5], ["O", "4e", 0, 0, 0.2973], ["O", "8g", 0, 0.5, 0.103]], "relaxed_in": "r²SCAN", "starting_structure": "a calculated one from the Open Quantum Materials Database"}, "ground_state": {"method": "r²SCAN", "program": "our DFT code", "energy_above_hull_meV_per_atom": 0, "magnetic_order_without_4f_moments": "none"}, "notes_on_the_results": {"notes": ["The conductivity would be 23% higher without four-phonon scattering, and 1% lower in the relaxation-time approximation.", "Our own correction for the longest sound waves, which phono3py's mesh samples poorly, gives 9% of the conductivity.", "The grains' walls are taken to scatter every phonon. The conductivity in grains includes 0.91 W/(m K) of tunnelling, which was calculated again with the walls' scattering added to the modes' widths. The values by axis within one grain include tunnelling.", "Tunnelling isn't calculated again for the mean values without four-phonon scattering and with one isotope of each element, but is held at 0.91 W/(m K).", "By the fitted force constants, the lowest optical mode at Γ is 89 cm⁻¹, moving the atoms mostly perpendicular to c, with 91% of its kinetic energy on Sm; and the lowest mode of the waves that double the cell, at q = (1/2, 1/2, 0), is 45 cm⁻¹, moving the atoms mostly perpendicular to c, with 52% of its kinetic energy on O (31% on O2 and 15% on O3) and 44% on Sm. A mode can be low because its atoms are heavy, so these shares needn't show which atom is held most loosely.", "At 600 K its phonons are strongly damped. Heat then also shifts their frequencies, which is left out, and can change the value by a third or more.", "A separate calculation of its harmonic spectrum, by frozen waves, found no imaginary mode at its own wavevectors."]}, "run_times": {"this_property": ["Drawing of randomly displaced supercells: 2 s on 4 vCPUs (AMD EPYC).", "Our DFT code, r²SCAN single point, 48 runs: from 8 s to 13 s (both of those: 60 atoms, 2×2×2 k-mesh) on 16 vCPUs (AMD EPYC), summing to 7.9 min.", "Our DFT code, r²SCAN single point, 32 runs: from 14 s (36 atoms, 12 k-points) to 23 s (60 atoms, 6 k-points) on 4 vCPUs, summing to 10 min.", "Our DFT code, r²SCAN DFPT permittivity and Born charges with their ground state (12 atoms, 72 k-points, 72-point k-mesh for the field's response in a reduced basis, 400-point k-mesh for the sum of the electric susceptibility): 2.2 min on 4 vCPUs (AMD EPYC).", "phono3py and FourPhonon, phonon Boltzmann transport with three-phonon scattering and randomly sampled four-phonon processes, after a fit of force constants to given forces (12 atoms, 726 three-phonon q-points): 4.2 min on 16 vCPUs (Intel Xeon).", "Together these used 4.0 vCPU-hours."]}}